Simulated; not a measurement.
{"formula": "Pt2B", "space_group": "P6_3/mmc", "property": "relaxed structure and ground state", "method": {"name": "r²SCAN+D3", "program": "dft", "in_general": "The crystal is relaxed with density functional theory in a plane-wave PAW code, using r²SCAN+D3, with spin. That is r²SCAN, a meta-GGA functional, with the D3(BJ) correction for dispersion forces. DFT starts from a learned potential's guess (PET-MAD or PET-OMat) where that lies near the starting structure, and from the starting structure too where the guess goes far. A few collinear magnetic orders are tried wherever a moment survives, and the relaxation keeps the starting symmetry unless such an order lowers it. All this is at 0 K, for perfectly ordered crystals, without zero-point energy, spin–orbit coupling or a Hubbard U. D3 adds an attraction between pairs of atoms, whose strength goes by their elements and their numbers of neighbours. It is used with Becke–Johnson damping and without its three-body term. D4 has one, but its pair terms differ too, since they depend on charges and have other fitted numbers. In the binding between layers, chains or molecules, that difference outweighed the triples in about half of 38 crystals that we compared. For some elements the pairs' strength can change abruptly with the number of neighbours, which put steps of up to 75 meV per atom in the energies of their measured crystals as we scaled the cells. Such steps turned up with Cr, Mn, Fe, Co, Ni, Ge, Mo, Tc, Ru, Pd, In, Sn, W, Re, Tl and Pb, though seldom with some of them."}, "values": {"volume_Å3_per_atom": 12.6, "density_g_per_cm3": 17.61, "formation_energy_eV_per_atom": -0.189, "band_gap_eV": 0.0, "magnetic_order": "none"}, "structure": {"cell": {"a": 2.912, "c": 10.298}, "sites": [["Pt", "4f", "1/3", "2/3", 0.6157], ["B", "2c", "1/3", "2/3", 0.25]], "relaxed_in": "r²SCAN+D3", "starting_structure": "a calculated one from the Materials Project", "before_relaxation": {"space_group": "P6_3/mmc", "cell": {"a": 2.928, "c": 10.357}, "sites": [["Pt", "4f", "1/3", "2/3", 0.6162], ["B", "2c", "1/3", "2/3", 0.25]]}}, "notes_on_the_results": {"notes": ["Relaxed Pt₂B: space group P6_3/mmc, 6 atoms in the primitive cell, 12.60 Å³ per atom, 17.61 g/cm³", "Neighbours: Pt has 3 B at 2.18 Å and 10 Pt (1 at 2.77, 6 at 2.91 and 3 at 2.92 Å). B has 6 Pt at 2.18 Å [BPt₆ trigonal prism].", "Formation energy: −0.189 eV per atom, from fcc Pt (space group Fm-3m) and α-rhombohedral B (space group R-3m).", "Magnetism: no moments. No lower state came from starting with parallel spins.", "Band gap (r²SCAN+D3): none, so it is a metal. The density of states at the Fermi level, averaged over about 0.1 eV, is 0.60 per eV per atom."], "on_the_method": {"caveats": ["This is the hexagonal structure that was first published. A later study finds Pt₂B to be monoclinic."]}}, "run_times": {"this_calculation": ["r²SCAN+D3 single point, 5 runs (6 atoms): from 4 s (576 k-points, light settings) to 9 s (576 k-points, spin-polarised, light settings) on 4 vCPUs, summing to 31 s.", "r²SCAN+D3 relaxation (6 atoms, 676 k-points, 5 steps): 11 s on 4 vCPUs (AMD EPYC).", "r²SCAN+D3 relaxation (6 atoms, 1,445 k-points, 4 steps): 4 s on 16 vCPUs (AMD EPYC).", "r²SCAN+D3 single point with band energies (6 atoms, 784 k-points, bands at 226 k-points): 10 s on 4 vCPUs (Intel Xeon).", "s-dftd3, D3 dispersion energies at several volumes (6 atoms): 1 s on 4 vCPUs (AMD EPYC).", "Together these used 4.6 vCPU-minutes."]}}